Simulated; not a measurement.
{"formula": "Hf2CrNi9", "space_group": "P4/mmm", "property": "orbital make-up of the electronic states", "method": {"name": "r²SCAN, with Löwdin's projections of the states", "program": "our DFT code", "known_error": "In our tests on 61 crystals, our DFT code and VASP agreed within 0.05 eV on a centre and 1 point on a share nine times in ten, but another choice of orbitals often changes a share by 10 to 60% of itself, and typically moves a centre by 0.1 eV, or by 0.3 for an early metal's d and 0.7 for a metal's p."}, "notes": ["Our DFT code projects the states on free atoms' orbitals, made orthogonal by Löwdin's method, and our own script averages over energy, so counts and shares are approximate.", "A shell's centre is the mean energy of the middle 80% of its filled states, over all its element's atoms, and its marks are the means around their 10% and 90% points. Its count includes its share of the bonds, so a formally empty shell has one too.", "Energies are from the Fermi level, and states are counted down to −12 eV, or −17 for Hf 5d and Cr 3d. A shell may have gaps between its marks, so its centre is a mean and needn't be a level. Weight in a distant band can pull a mark far out, and the centre too.", "Densities of states are of both spins, and are converged to about 5%, except beside narrow peaks and in dips. Those at the Fermi level are averaged over about 0.1 eV, so beside a steep edge they take in its tail.", "The rest of the states lies in shells that aren't named, such as most elements' outer s, or in no orbital, as between the atoms. Most metals' empty p shells aren't projected on, so their neighbours' counts and shares take in part of that weight.", "These states are calculated without spin–orbit coupling, which would split Hf 5d.", "The remaining notes are on the crystal's structure and ground state.", "r²SCAN puts the magnetic metals Cr, Fe and Co too low in energy beside many of their compounds, so one that has been made can seem unstable, most of all where that element is among its competing phases.", "r²SCAN can give a metal moments that are too large, or that the real one lacks, and can choose the wrong order."], "values": {"filled_shells": {"Hf 5d": {"electrons_per_atom": 3.3, "centre_eV": -3.41, "lower_mark_eV": -5.1, "upper_mark_eV": -1.3}, "Cr 3d": {"electrons_per_atom": 5.0, "centre_eV": -2.38, "lower_mark_eV": -4.5, "upper_mark_eV": -0.3}, "Ni 3d": {"electrons_per_atom": 8.9, "centre_eV": -2.15, "lower_mark_eV": -3.8, "upper_mark_eV": -0.8}}, "states_at_the_fermi_level_per_eV_per_atom": 0.63, "mean_states_per_eV_per_atom_in_ranges_from_the_fermi_level": {"−1.5 to 0 eV": 1.49, "−0.3 to 0 eV": 0.57, "0 to 0.3 eV": 0.5, "0 to 1.5 eV": 0.66}, "shares_at_the_fermi_level_percent": {"Ni 3d": 51, "Cr 3d": 36, "Hf 5d": 5, "the rest": 8}, "states_at_the_fermi_level_per_eV_per_atom_of_its_element": {"Hf 5d": 0.18, "Cr 3d": 2.7, "Ni 3d": 0.43}}, "structure": {"cell": {"a": 3.652, "c": 10.87}, "sites": [["Hf", "2g", 0, 0, 0.3274], ["Cr", "1a", 0, 0, 0], ["Ni", "1c", 0.5, 0.5, 0], ["Ni", "2e", 0, 0.5, 0.5], ["Ni", "2h", 0.5, 0.5, 0.3294], ["Ni", "4i", 0, 0.5, 0.1568]], "relaxed_in": "r²SCAN", "starting_structure": "a calculated one from the Alexandria database"}, "ground_state": {"method": "r²SCAN", "program": "our DFT code", "energy_above_hull_meV_per_atom": 47, "magnetic_order": "ferromagnetic"}, "notes_on_the_results": {"notes": ["Within 1.5 eV of the Fermi level the density of states, per eV and atom and averaged over about 0.1 eV, is highest (2.70) at the lower end of that range. Within 1.5 eV of the Fermi level it is lowest (0.17) at +0.60 eV."]}, "run_times": {"this_property": ["Our DFT code, r²SCAN single point with density of states (12 atoms, 400 k-points, 1,944-point k-mesh for the density of states, spin-polarised): 92 s on 16 vCPUs (AMD EPYC)."]}}